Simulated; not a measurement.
{"formula": "LaAs2", "space_group": "P2_1/c", "property": "point defect", "of": {"defect": "interstitial H"}, "method": {"name": "HSE06 supercell at one k-point, with the atoms held where r²SCAN+rVV10 left them after a search in PBEsol, and corrected for its size", "program": "VASP 6.6.1, with our DFT code for the band gap and the permittivities, and pydefect 0.10.1 for the correction", "known_error": "Hydrogen's levels were 0.09 eV from measured ones on average in eight semiconductors."}, "notes": ["Charges from +1 to −1 were calculated, in a supercell of 48 atoms whose images lie 11.0 Å apart. There, at one mean-value k-point, away from Γ, VASP relaxed 14 defect structures with PBEsol, and then, with r²SCAN+rVV10, the best at each charge that the defect held. A relaxation stops, often at its first step in the second functional, once it is predicted to gain under 4 meV more in the first or 8 meV in the second, and that gain is counted. One that runs out of steps may have up to 50 meV left. The size correction (after Kumagai and Oba) uses a static permittivity of 19 to 27 by axis.", "Only its likeliest places were calculated, so a lower one may have been missed. Only the nearest neighbours are listed, so longer bonds may be left out.", "A shallow level's depth isn't the hybrid's own, since the model takes its mass and permittivity from the study in r²SCAN."], "caution": "Some of these results are doubtful; see the notes after them.", "values": {"host_band_gap_eV": 0.4, "stable_charges": [1, 0], "transition_levels": [{"charges": "+1/0", "above_valence_band_eV": 0.39, "below_conduction_band_eV": 0.01, "kind": "shallow donor"}]}, "structure": {"cell": {"a": 4.24, "b": 6.935, "c": 10.683, "beta": 106.6}, "sites": [["La", "4e", 0.0877, 0.1847, 0.361], ["As", "4e", 0.284, 0.6228, 0.4506], ["As", "4e", 0.4649, 0.15, 0.6704]], "relaxed_in": "r²SCAN+rVV10", "starting_structure": "a calculated one from the Materials Project"}, "ground_state": {"method": "r²SCAN+rVV10", "program": "our DFT code", "energy_above_hull_meV_per_atom": 0, "magnetic_order": "none"}, "notes_on_the_results": {"notes": ["VASP then ran HSE06 on three of the defect's structures and on the perfect cell, with the atoms held. Those are the states that were stable in r²SCAN or might become so, and the hybrid hasn't tested any other charge. The valence-band top is the perfect cell's highest level, moved by r²SCAN's step from its k-point to the true top, and the gap of 0.4 eV is HSE06's by our DFT code.", "As the Fermi level rises through the gap, the defect's charge goes from +1 to 0. (+1/0) is shallow: no deeper state of its electron was found, and a hydrogen-like model with a calculated band mass of 0.5 free-electron masses binds it by roughly 0.013 eV. No negative state was found to be stable in the gap (though the crossing (+1/−1) lies only 0.14 eV inside the conduction band).", "Counting from the valence-band top, the study from r²SCAN+rVV10's energies, in the same gap, has (+1/−1) at 0.38 eV.", "At a charge of +1, it has 1 As at 1.56 Å.", "Much of the conduction-band bottom lies on La, whose 4f levels r²SCAN+rVV10 misplaces, so the defect's levels are less sure than usual.", "The remaining notes are on the crystal's structure and ground state.", "In r²SCAN+rVV10, a gap as narrow as this crystal's is often half the real one, or less."]}, "run_times": {"this_property": ["Our DFT code, r²SCAN single point, 2 runs (12 atoms): 11 s (36 k-points) and 24 s (126 k-points) on 4 vCPUs (AMD EPYC).", "Our DFT code, r²SCAN single point with band energies, 2 runs (12 atoms, 72 k-points): 12 s (bands at 47 k-points) and 20 s (bands at 157 k-points) on 16 vCPUs (AMD EPYC).", "Our DFT code, r²SCAN single point with band energies (12 atoms, 72 k-points, bands at 10 k-points): 15 s on 4 vCPUs (AMD EPYC).", "Our DFT code, HSE06 single point with band energies (12 atoms, 48 k-points, bands at 7 k-points): 5.4 min on 16 vCPUs (Intel Xeon).", "Our DFT code, r²SCAN single point with band energies (12 atoms, 72 k-points, bands at 4 k-points): 26 s on 4 vCPUs (Intel Xeon).", "Our DFT code, r²SCAN DFPT Γ-point phonons, permittivity and Born charges with their ground state (12 atoms, 72 k-points, further k-points of its own for the field's response): 2.4 min on 16 vCPUs (Intel Xeon).", "pydefect, finite-size charge corrections, 16 runs: 2 s each on 4 vCPUs (AMD EPYC), summing to 32 s.", "Its runs, timed or not, include those on the perfect crystal, and the semilocal search for the defect's structures."]}}